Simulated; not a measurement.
{"formula": "Li2CdNpF8", "space_group": "I-4", "property": "effective masses", "method": {"name": "r²SCAN without spin–orbit coupling or phonons, as the bare bands' conductivity masses, averaged over each edge's carriers at 300 K", "program": "The DFT code and BoltzTraP2 26.3.1"}, "notes": ["A carrier's mass is the harmonic mean over directions.", "The distance to the next band is the least at one k-point, among the states within 0.1 eV of the edge.", "A density-of-states mass is that of one band with both spins which would hold as many carriers.", "The moments are held in their order, which a real crystal may have lost at 300 K. Another order, even of nearly the same energy, can halve or double a heavy mass.", "Values are capped at 50 mₑ. A heavier mass is only rough, and the interpolation's noise can make it far too light.", "In reality an actinide's 5f bands are much changed by spin–orbit coupling and by correlation, which are left out, so the figures for any edge that is made of them are only a rough guide.", "Coordinates of k are in the reciprocal axes of the conventional cell.", "The remaining notes are on the crystal's structure and ground state.", "A partly filled 5f shell has several states in r²SCAN, and a calculation can end in one that is up to 0.1 eV per atom above the lowest, with another gap and another ranking of the magnetic orders.", "The ground state's moments on neptunium are the spins alone, without the orbital moments that spin–orbit coupling brings. The real moments on neptunium, and their order, may be quite different, or they may vanish.", "r²SCAN puts the filled 5f levels of neptunium too high and the empty ones too low, so the real gap may be much wider than r²SCAN's, as it was by 1.5 to 2 eV in our tests of three dioxides.", "With spin–orbit coupling a gap in r²SCAN is usually too narrow, so it needn't be nearer the real one than the gap without.", "r²SCAN can choose the wrong magnetic order, or give one to a crystal that really has none."], "caution": "Some of these results are doubtful; see the notes after them.", "values": {"electron_mass_mₑ": "over 50", "electron_masses_by_direction_mₑ": {"in the ab plane": "over 50", "along c": "over 50"}, "electron_density_of_states_mass_mₑ": 34, "effective_density_of_conduction_states_at_300_K_per_cm3": 4.9e+21, "conduction_bottom_at": "zone-boundary point k = (0.5, 0.5, 0.5)", "distance_to_the_next_conduction_band_of_its_spin_eV": 0.04, "distance_to_the_conduction_bottom_of_the_other_spin_eV": 1.01, "hole_mass_mₑ": "over 50", "hole_masses_by_direction_mₑ": {"in the ab plane": "over 50", "along c": "over 50"}, "hole_density_of_states_mass_mₑ": 29, "effective_density_of_valence_states_at_300_K_per_cm3": 4e+21, "valence_top_at": "zone-boundary point k = (0, 0, 1)", "distance_to_the_next_valence_band_of_its_spin_eV": 0.0, "distance_to_the_valence_top_of_the_other_spin_eV": 2.72}, "structure": {"cell": {"a": 5.183, "c": 10.904}, "sites": [["Li", "2a", 0, 0, 0], ["Li", "2c", 0, 0.5, 0.25], ["Cd", "2b", 0, 0, 0.5], ["Np", "2d", 0, 0.5, 0.75], ["F", "8g", 0.1656, 0.2696, 0.9112], ["F", "8g", 0.1715, 0.7737, 0.3331]], "relaxed_in": "r²SCAN", "starting_structure": "a calculated one from the Alexandria database"}, "ground_state": {"method": "r²SCAN", "program": "dft", "energy_above_hull_meV_per_atom": 8, "magnetic_order": "ferromagnetic", "kind_of_order_is_decided_in_this_method": false}, "notes_on_the_results": {"notes": ["Electrons, whose edge lies at the zone-boundary point k = (0.5, 0.5, 0.5): 350 mₑ in the ab plane and 2500 along c, with a harmonic mean of 490. Their density-of-states mass, that of one band with both spins which would hold as many carriers as all their valleys do, is 33.6 mₑ. At the edge's own wavevector, the next band of its spin lies 0.07 eV higher. Among the states within 0.1 eV of the edge, that vertical distance falls to about 0.04 eV. The other spin's edge lies about 1.01 eV higher.", "Holes, whose edge lies at the zone-boundary point k = (0, 0, 1): 94 mₑ in the ab plane and 200 along c, with a harmonic mean of 110. Their density-of-states mass, that of one band with both spins which would hold as many carriers as all their valleys do, is 29.5 mₑ. Two bands of one spin meet at the edge, to within 5 meV. The other spin's edge lies about 2.72 eV lower.", "HSE06 puts the conduction bottom at zone-boundary point k = (0.5, 0.5, 0), so the electrons' masses may differ from these.", "HSE06 puts the valence top at Γ, so the holes' masses may differ from these.", "The gap of these bands, 1.61 eV, is well under HSE06's, 3.94, so their edges may be other states than the real ones, or have other shapes.", "The remaining notes are on the crystal's structure and ground state.", "The magnetic order is undecided, since the lowest states are too close to rank with confidence."], "on_the_method": {"known_error": "We have no test on magnets or on bands as narrow as its electrons' and holes', whose masses depend strongly on the functional, and whose real carriers often hop as small polarons."}}, "run_times": {"this_property": ["r²SCAN single point with band energies, 4 runs (12 atoms, 256 k-points, spin-polarised): from 24 s (bands at 40 k-points) to 39 s (bands at 320 k-points) on 16 vCPUs, summing to 2.0 min.", "BoltzTraP2, band interpolation and Boltzmann transport (12 atoms, 6 bands, 67 irreducible k-points): 9 s on 4 vCPUs (Intel Xeon).", "Together these used 32 vCPU-minutes."]}}